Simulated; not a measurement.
{"formula": "Y2MoO4(SeO3)2", "space_group": "P-1", "property": "band gap under pressure", "method": {"name": "r²SCAN, from cells of slightly less and more volume with the shape and atoms relaxed, at 0 K", "program": "dft", "known_error": "In our tests of r²SCAN on nine mostly stiff crystals without moments, the gap's dE/d ln V was on average 1.0 eV from the measured one and its dE/dP 7 meV per GPa, though a soft crystal's error per GPa can be many times that."}, "notes": ["The remaining notes are on the crystal's structure and ground state.", "In a wide-gap oxide of Ti, V, Nb, Ta, Mo or W, the gap in r²SCAN is typically 0 to 15% below the measured edge of absorption, by our tests."], "structure": {"cell": {"a": 5.29, "b": 6.729, "c": 12.158, "alpha": 86.07, "beta": 83.93, "gamma": 69.92}, "sites": [["Y", "2i", 0.0881, 0.3871, 0.3525], ["Y", "2i", 0.167, 0.1962, 0.0474], ["Mo", "2i", 0.3647, 0.7759, 0.4369], ["Se", "2i", 0.2578, 0.9229, 0.7743], ["Se", "2i", 0.4, 0.6044, 0.1319], ["O", "2i", 0.1145, 0.727, 0.7803], ["O", "2i", 0.1298, 0.9965, 0.9053], ["O", "2i", 0.1442, 0.622, 0.4717], ["O", "2i", 0.1699, 0.0298, 0.391], ["O", "2i", 0.177, 0.5601, 0.0463], ["O", "2i", 0.1881, 0.6681, 0.2482], ["O", "2i", 0.3442, 0.3442, 0.6519], ["O", "2i", 0.4124, 0.2198, 0.2014], ["O", "2i", 0.4441, 0.8381, 0.0793], ["O", "2i", 0.4834, 0.7855, 0.5657]], "relaxed_in": "r²SCAN", "starting_structure": "a guess, made by putting other elements into another crystal's structure, and relaxing or resizing it with learned potentials"}, "values": {"gap_slope_with_pressure_meV_per_GPa": -18.5, "gap_slope_with_log_volume_eV": 1.49, "least_direct_gap_slope_with_log_volume_eV": 1.26, "hydrostatic_bulk_modulus_GPa": 80.6}, "ground_state": {"method": "r²SCAN", "program": "dft", "energy_above_hull_meV_per_atom": 0, "band_gap_eV": 3.47, "magnetic_order": "none"}, "notes_on_the_results": {"notes": ["With 2% less and more volume (steps of 0.02 in ln V), and the shape and atoms relaxed, the pressure changes by +1.66 and −1.57 GPa, which is a bulk modulus of 80.6 GPa. Each 1% of volume changes a by 0.26%, b by 0.28% and c by 0.43%, and the angles too.", "The r²SCAN gap changes by −33 meV when squeezed and by +27 meV when stretched, so dE/d ln V is 1.49 eV and dE/dP is −18.5 meV per GPa.", "The least direct gap changes by −28 meV when squeezed and by +22 meV when stretched, so its dE/d ln V is 1.26 eV and its dE/dP is −15.6 meV per GPa."]}, "run_times": {"this_property": ["r²SCAN relaxation in a fixed cell, 9 runs (30 atoms, 112 k-points): from 62 s to 2.3 min (both of those: 6 steps) on 16 vCPUs (Intel Xeon), summing to 16 min.", "r²SCAN single point with band energies, 3 runs (30 atoms, 24 k-points): from 19 s (bands at 57 k-points) to 25 s (bands at 70 k-points) on 16 vCPUs (Intel Xeon), summing to 66 s.", "Together these used 4.6 vCPU-hours."]}}